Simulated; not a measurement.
{"formula": "Zn2OS", "space_group": "I-42d", "property": "point defect", "of": {"defect": "Zn on S's site"}, "method": {"name": "r²SCAN supercell at one k-point, searched from several starting structures in PBEsol, relaxed in VASP, given its energies by single points in our DFT code, corrected for its size, and set against HSE06's band edges", "program": "VASP 6.6.1 for the supercells' structures, with our DFT code for their energies, our DFT code for the band edges and the permittivity, and pydefect 0.10.1 for the correction", "known_error": "This sort of defect wasn't checked systematically, but donors' levels deeper than 0.1 eV were 0.4 eV from measured ones on average, and anion vacancies' 0.6 eV; formation energies were 0.5 eV off for Schottky and Frenkel pairs, nearly all in halides, and a like calculation of neutral oxygen vacancies was 0.8 eV off. All those tests but the oxygen vacancies' had VASP's energies for the supercells, and not our DFT code's. The cells weren't relaxed again in our DFT code, which would usually change the energies only slightly."}, "notes": ["Charges from +2 to −4 were calculated, in a supercell of 64 atoms whose images lie 9.9 Å apart. There, at one mean-value k-point, away from Γ, VASP relaxed 22 defect structures with PBEsol, and then, with r²SCAN, the best at each charge that the defect held. A relaxation stops, often at its first step in the second functional, once it is predicted to gain under 4 meV more in the first or 8 meV in the second, and that gain is counted. One that runs out of steps may have up to 50 meV left. The size correction (after Kumagai and Oba) uses a static permittivity of 9.4 to 9.7 by axis.", "The remaining notes are on the crystal's structure and ground state.", "The gap of an oxide of Zn, Cd, In or tetravalent Sn in r²SCAN is often half the real one."], "caution": "Some of these results are doubtful; see the notes after them.", "values": {"host_band_gap_eV": 2.56, "stable_charges": null, "transition_levels": [{"charges": "+2/+1", "above_valence_band_eV": null, "below_conduction_band_eV": null}], "formation_energy_with_fermi_level_at_valence_band_top_eV": {"+2": -1.26, "+1": null}, "formation_energy_with_fermi_level_in_mid_gap_eV": 1.29, "growth_for_these_energies": {"favours_the_defect": "most", "chemical_potentials_from_elements_at_0_K_eV": {"Zn": 0.0, "S": -1.96}, "in_equilibrium_with": ["the phases into which the crystal would decompose, in its place", "elemental Zn", "solid ZnS from the Materials Project"]}, "opposite_growth": {"chemical_potentials_from_elements_at_0_K_eV": {"Zn": -1.42, "S": -0.55}, "in_equilibrium_with": ["the phases into which the crystal would decompose, in its place", "solid ZnO from the Materials Project", "solid ZnS from the Materials Project", "solid ZnSO₄ from the Materials Project"], "adds_to_formation_energy_eV": 2.83}}, "structure": {"cell": {"a": 4.958, "c": 9.901}, "sites": [["Zn", "8d", 0.1943, 0.25, 0.125], ["O", "4a", 0, 0, 0], ["S", "4b", 0, 0, 0.5]], "relaxed_in": "r²SCAN", "starting_structure": "a calculated one from the Open Quantum Materials Database"}, "ground_state": {"method": "r²SCAN", "program": "our DFT code", "energy_above_hull_meV_per_atom": 65, "magnetic_order": "none"}, "notes_on_the_results": {"notes": ["Aligned by the mean electrostatic potential, HSE06's valence-band top lies 0.57 eV below r²SCAN's, and its conduction-band bottom 0.26 eV above r²SCAN's, whose gap is 1.73 eV with the supercell's settings. Unless it is said below, a deep level stays put while those edges move, so its depth changes by that edge's shift.", "The formation energies and levels are from single points in our DFT code with r²SCAN, at the same k-point, on the structures that VASP relaxed: the perfect cell's and the defect's at charges of +2, +1, 0, −1, −2, −3 and −4. The elements' energies are our DFT code's too, as the chemical potentials are. The structures, the spins, the orbitals that decide which states count and the trapped electron's binding are VASP's. So are r²SCAN's own gap and band edges above.", "The level (+2/+1) isn't settled: at a charge of +1, the search for a trapped electron found only one that has at most a quarter of its orbital on any one atom, and whose depth this method can't give. Such a carrier can still be a small polaron that one atom shares with its neighbours. By r²SCAN or r²SCAN+rVV10, with the self-interaction taken out, most that we examined had over two thirds of their orbital on seven atoms. Whatever that state's energy, the charges +2 and 0 cross 2.07 eV above the valence-band top and 0.49 eV below the conduction-band bottom.", "At a charge of 0, it has 4 Zn at 2.34 to 2.45 Å, where S had 4 Zn at 2.32 Å, and lies 0.4 Å off the site. At a charge of +2, it has 4 Zn at 2.66 Å, where S had 4 Zn at 2.32 Å.", "These energies put the crystal 65 meV per atom above its competing phases of other formulas, so it is taken as level with them, which narrows the chemical potentials' range or fixes them.", "These further numbers aren't settled. A state at a charge of +1 isn't counted, since a carrier might trap itself more deeply. If it is counted, then by r²SCAN's own states, at +2, +1, 0, −1, −2, −3 and −4, (+2/+1) lies 0.60 eV below the conduction-band bottom, and (+1/0) lies 0.38 eV below the conduction-band bottom. At a charge of +1 the search for a trapped electron found one that is bound by 0.78 eV, but only 22% of it lies on its leading atom. The distortion that traps the electron costs 0.65 eV, so that its light would peak at 1.13 eV.", "A separate search, for the crystal's doping limits, found this defect lower, with a formation energy at the valence-band top of −1.75 eV at a charge of +4 and −1.49 eV at +3 (for a charged state, that is VASP's energy plus the two codes' difference in this study). So which charges are stable isn't settled, nor is any level or energy that this undercuts. Whether a charge more negative than +1 is stable isn't known, since that turns on an energy that this method can't give.", "These numbers aren't settled, and are only for information. The charges that came out stable are +2 and 0. With the Fermi level at the valence-band top, the formation energy came out at 1.18 eV or less at a charge of +1, 2.87 eV at 0, 5.81 eV at −1, 8.98 eV at −2, 13.23 eV at −3 and 17.63 eV at −4. A bound isn't a run's energy, but that of the next charge with a weakly bound carrier added. Counted from the valence-band top, the runs put the level (+2/0) at 2.07 eV.", "O₂ is taken as no richer than at 1000 K and 1 bar, and all else is at 0 K. With the Fermi level less than 0.63 eV above the valence-band top its energy is below zero, so it would form until it had pushed the Fermi level back. No growth is in equilibrium with so unstable a crystal. Its own atoms' chemical potentials are on average 0.07 eV higher than those that are used, and one element's may be many times that, which would shift the formation energies, but not the levels.", "Only the nearest neighbours are listed, so longer bonds may be left out. HSE06 often makes so wide a gap too narrow, by a few tenths of an eV or, in the widest, by over 2 eV, so levels may lie further from one edge or both than is given, and one just inside the true gap may be missed. The edges' error also passes into the formation energies of charged states, and of those with a shallow or localised carrier."]}, "run_times": {"this_property": ["Our DFT code, r²SCAN single point, 9 runs: from 6 s (8 atoms, 75 k-points) to 52 s (64 atoms, 1 k-point, spin-polarised, charged cell) on 4 vCPUs (Intel Xeon), summing to 3.8 min.", "Our DFT code, HSE06 single point with band energies (8 atoms, 75 k-points, bands at 1 k-point): 17 s on 16 vCPUs (AMD EPYC).", "Our DFT code, r²SCAN single point with band energies (8 atoms, 147 k-points, bands at 4 k-points): 8 s on 4 vCPUs (AMD EPYC).", "Our DFT code, r²SCAN DFPT Γ-point phonons, permittivity and Born charges with their ground state (8 atoms, 128 k-points, 432-point k-mesh for the density and further k-points of its own for the field's response): 28 s on 16 vCPUs (AMD EPYC).", "pydefect, finite-size charge corrections, 32 runs: 2 to 5 s each on 4 vCPUs, summing to 80 s.", "Its runs, timed or not, include those on the perfect crystal, and any on an element, but not those behind its hull of competing phases."]}}